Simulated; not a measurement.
{"formula": "BaCa2F6", "space_group": "C2/m", "property": "relaxed structure and formation energy", "method": {"name": "r²SCAN", "program": "dft", "known_error": "On oxides and halides in our tests, it missed measured formation enthalpies by 0.07 eV per atom and volumes by 1% on average. Its competing phases and elements may have used one too. Put on one zero, their energies agreed within 0.13 meV per atom in nine of ten, but about one magnetic run in fifty ended in another state."}, "notes": ["A learned potential took the relaxation's first steps, and DFT finished it. No distortion of lower symmetry was looked for, except any that an order of spins or orbitals brings, so the crystal may be unstable against one.", "The hull is built from a list of measured and predicted phases of these elements, in the same method. Most of those were relaxed by a learned potential and then loosely by DFT, which in a few left the potential's cell as it was.", "A label such as F1 counts that element's sites, in the structure's order.", "The formation energy is relative to bcc Ba, fcc Ca and F₂ molecules.", "Our list of phases has no other structure of this formula, so none was compared.", "The gap of a halide in r²SCAN is typically 25 to 35% too narrow, by our tests."], "structure": {"cell": {"a": 11.56, "b": 4.328, "c": 7.961, "beta": 119.57}, "sites": [["Ba", "2a", 0, 0, 0], ["Ca", "4i", 0.1757, 0, 0.6037], ["F", "4i", 0.0165, 0, 0.6836], ["F", "4i", 0.2668, 0, 0.3993], ["F", "4i", 0.3519, 0, 0.8931]], "relaxed_in": "r²SCAN", "before_relaxation": {"source": "a calculated one from the Alexandria database", "space_group": "C2/m", "cell": {"a": 11.674, "b": 4.37, "c": 8.059, "beta": 119.28}, "sites": [["Ba", "2a", 0, 0, 0], ["Ca", "4i", 0.1744, 0, 0.6019], ["F", "4i", 0.017, 0, 0.6847], ["F", "4i", 0.2703, 0, 0.4019], ["F", "4i", 0.352, 0, 0.8893]]}}, "values": {"formation_energy_eV_per_atom": -4.126, "energy_above_hull_meV_per_atom": 98, "cohesive_energy_eV_per_atom": 5.4, "band_gap_eV": 7.05, "gap_is_direct": true, "least_direct_gap_eV": 7.05, "density_g_per_cm3": 3.18, "volume_Å3_per_atom": 19.24, "magnetic_order": "none", "dimensions_of_bonding": 3, "is_polar": false, "nearest_neighbours_Å": {"Ca–F": 2.2, "Ba–F": 2.62}, "neighbours": {"Ba": "8 F (2 at 2.62, 4 at 2.63 and 2 at 3.15 Å)", "Ca": "6 F at 2.20 to 2.33 Å", "F1": "2 Ca at 2.23 and 2.27 Å (104° apart) and 1 Ba at 2.62 Å", "F2": "3 Ca (2 at 2.27 and 1 at 2.33 Å) and 1 Ba at 3.15 Å", "F3": "1 Ca at 2.20 Å and 2 Ba at 2.63 Å"}, "shortest_distances_of_other_pairs_Å": {"Ca–Ca": 3.55}, "lowest_mixture_of_other_formulas": [{"formula": "CaF2", "space_group": "Fm-3m", "share_of_atoms": 0.667, "formation_energy_eV_per_atom": -4.245, "structure_is_from": "the Materials Project"}, {"formula": "BaF2", "space_group": "Fm-3m", "share_of_atoms": 0.333, "formation_energy_eV_per_atom": -4.183, "structure_is_from": "the Materials Project"}], "energy_above_that_mixture_meV_per_atom": 98}, "notes_on_the_results": {"notes": ["Through its 8 F, Ba shares edges with 2 Ba and 6 Ca, and corners with 2 Ca. Through its 6 F, Ca shares edges with 3 Ba and 3 Ca, and corners with 1 Ba and 2 Ca (Ca–F–Ca 145°).", "No moments survive from a start with parallel spins.", "The band gap is direct, at Γ."]}, "run_times": {"relaxation_and_ground_state": ["The learned potential PET-MAD, first guess at the structure, which DFT may not use (9 atoms): 22 s on 4 vCPUs (AMD EPYC).", "r²SCAN single point, 2 runs (9 atoms): 13 s (60 k-points, spin-polarised) and 13 s (240 k-points) on 4 vCPUs (AMD EPYC).", "r²SCAN relaxation (9 atoms, 60 k-points, 5 steps): 12 s on 4 vCPUs (AMD EPYC).", "r²SCAN single point with band energies, 2 runs (9 atoms, 60 k-points): 8 s (bands at 11 k-points) and 12 s (bands at 105 k-points) on 4 vCPUs (AMD EPYC).", "Together these used 5.3 vCPU-minutes."]}}